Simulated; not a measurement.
{"formula": "NaCo(SO4)F·2H2O", "space_group": "P2_1/m", "property": "relaxed structure and formation energy", "method": {"name": "r²SCAN+U (U = 2.3 eV on Co)", "program": "dft", "known_error": "On oxides and halides with a U in our tests, it missed measured formation enthalpies by 0.03 eV per atom and volumes by 1% on average. Its competing phases and elements may have used any of our builds. Put on one zero, their energies agreed within 0.13 meV per atom in nine of ten, but about one magnetic run in fifty ended in another state."}, "notes": ["A learned potential took the relaxation's first steps, and DFT finished it. No distortion of lower symmetry was looked for, except any that an order of spins or orbitals brings, so the crystal may be unstable against one.", "The hull is built from a list of measured and predicted phases of these elements, in the same method. Most of those were relaxed by a learned potential and then loosely by DFT, which in a few left the potential's cell as it was.", "The energies of the metals with a U, and of O₂, F₂ and Cl₂, each have a shift that is fitted to measured formation enthalpies.", "In our tests on fluorides of Cr and Co, the method favoured the metal's higher valence by about 0.2 eV per metal atom, which bears on the energy above the hull.", "The formation energy leaves out zero-point energy, which matters with so much hydrogen.", "A label such as H1 counts that element's sites, in the structure's order.", "Our list of phases has no other structure of this formula, so none was compared.", "Its gap is called direct or indirect in the zone of the magnetic cell, which is twice as large as the crystal's primitive cell and folds its bands.", "In our tests on oxides, the gap in r²SCAN with a U missed measured ones by 0.5 eV on average, and was about as often too wide as too narrow.", "r²SCAN+U can choose the wrong magnetic order, or give one to a crystal that really has none."], "caution": "Some of these results are doubtful; see the notes after them.", "values": {"formation_energy_eV_per_atom": -1.59, "energy_above_hull_meV_per_atom": 0, "band_gap_eV": 3.96, "gap_is_direct": true, "least_direct_gap_eV": 3.96, "density_g_per_cm3": 2.84, "volume_Å3_per_atom": 9.74, "magnetic_order": "antiferromagnetic", "kind_of_order_is_decided_in_this_method": true, "net_moment_μB_per_formula_unit": 0.0, "dimensions_of_bonding": 3, "is_polar": false, "nearest_neighbours_Å": {"H–O": 0.98, "S–O": 1.46, "Co–F": 2.01, "Na–F": 2.22}, "neighbours": {"Na": "1 F at 2.22 Å and 7 O (5 at 2.35 to 2.64 and 2 at 3.01 Å)", "Co": "2 F at 2.01 Å and 4 O (2 at 2.10 and 2 at 2.12 Å) [CoF₂O₄ octahedron, angles 85 to 95°]", "H1 and H2": "1 O at 0.98 Å, facing 1 O at 1.83 to 1.87 Å (O–H···O 156 to 165°)", "S": "4 O (1 at 1.46, 2 at 1.49 and 1 at 1.51 Å)", "O1": "1 S at 1.46 Å and 1 Na at 2.35 Å", "O2": "1 S at 1.51 Å", "O3": "1 S at 1.49 Å, 1 Co at 2.12 Å (S–O–Co 125°) and 2 Na at 2.64 and 3.01 Å", "O4": "2 H at 0.98 Å (107° apart), 1 Co at 2.10 Å and 1 Na at 2.43 Å", "F": "2 Co at 2.01 Å (130° apart) and 1 Na at 2.22 Å"}, "shortest_distances_of_other_pairs_Å": {"Na–Co": 3.5, "Co–Co": 3.64}, "lowest_mixture_of_other_formulas": [{"formula": "Na2Co(SO4)2·4H2O", "space_group": "P2_1/c", "share_of_atoms": 0.638, "formation_energy_eV_per_atom": -1.491, "structure_is_from": "the Materials Project"}, {"formula": "CoSO4·H2O", "space_group": "C2/c", "share_of_atoms": 0.184, "formation_energy_eV_per_atom": -1.431, "structure_is_from": "the Materials Project"}, {"formula": "NaCoF3", "space_group": "Pnma", "share_of_atoms": 0.102, "formation_energy_eV_per_atom": -2.63, "structure_is_from": "the Materials Project"}, {"formula": "CoF2·4H2O", "space_group": "Pca2_1", "share_of_atoms": 0.076, "formation_energy_eV_per_atom": -1.36, "structure_is_by_analogy": true}], "energy_above_that_mixture_meV_per_atom": -4}, "measured": ["Measured at 298 K: a = 5.740 Å, b = 7.322 Å, c = 7.193 Å and β = 113.51° (Melot et al., Inorganic Chemistry, 2011; COD 4325888). That crystal had deuterium in place of hydrogen. The relaxed volume is 1.6% smaller. In the measured cell, the relaxed fractional coordinates put every atom within 0.06 Å of its measured place.", "Measured: volume 9.90 Å³/atom (298 K, diffraction)."], "structure": {"cell": {"a": 5.695, "b": 7.279, "c": 7.184, "beta": 113.67}, "sites": [["Na", "2e", 0.3763, 0.25, 0.805], ["Co", "2a", 0, 0, 0], ["H", "4f", 0.2974, 0.5904, 0.3777], ["H", "4f", 0.4244, 0.0715, 0.3065], ["S", "2e", 0.8522, 0.25, 0.3058], ["O", "2e", 0.1159, 0.25, 0.4557], ["O", "2e", 0.6688, 0.25, 0.4093], ["O", "4f", 0.2067, 0.5838, 0.8266], ["O", "4f", 0.3319, 0.5449, 0.2634], ["F", "2e", 0.1423, 0.25, 0.9887]], "relaxed_in": "r²SCAN+U (U = 2.3 eV on Co)", "before_relaxation": {"source": "a measured one, of the deuterated compound, from the Crystallography Open Database", "space_group": "P2_1/m", "cell": {"a": 5.74, "b": 7.322, "c": 7.193, "beta": 113.51}, "sites": [["Na", "2e", 0.3786, 0.25, 0.8037], ["Co", "2a", 0, 0, 0], ["H", "4f", 0.2951, 0.5877, 0.3768], ["H", "4f", 0.4231, 0.0694, 0.3043], ["S", "2e", 0.8508, 0.25, 0.3053], ["O", "2e", 0.1176, 0.25, 0.4532], ["O", "2e", 0.6733, 0.25, 0.4086], ["O", "4f", 0.2044, 0.5839, 0.8275], ["O", "4f", 0.3308, 0.5458, 0.2597], ["F", "2e", 0.133, 0.25, 0.982]]}}, "notes_on_the_results": {"notes": ["Through its 7 O and 1 F, Na shares edges with 2 Na, 4 Co and 1 S, and corners with 3 S. Through its 4 O and 2 F, Co shares edges with 4 Na, and corners with 2 Co (Co–F–Co 130°) and 2 S. Through its 4 O, S shares an edge with 1 Na, and corners with 3 Na and 2 Co.", "The formation energy is relative to bcc Na, Co's fitted energy, H₂ molecules, orthorhombic S₈, O₂'s fitted energy and F₂'s fitted energy.", "Occupations of the d shells' natural orbitals, out of 1 for each spin, with U = 2.3 eV on Co: Co, majority 1.00 × 4, 0.99 and minority 1.00 × 2, 0.10, 0.09, 0.03.", "The electrons with a U may settle in several states, and this is the lowest that a search found in this cell."]}, "run_times": {"relaxation_and_ground_state": ["The learned potential PET-OMat, first guess at the structure, which DFT may not use (28 atoms): 11 s on 4 vCPUs (AMD EPYC).", "r²SCAN+U single point, 23 runs (spin-polarised): from 9 s (56 atoms, 12 k-points, light settings) to 1.7 min (56 atoms, 72 k-points) on 16 vCPUs (AMD EPYC), summing to 11 min.", "r²SCAN+U single point (28 atoms, 40 k-points, light settings): 12 s on 4 vCPUs (AMD EPYC).", "r²SCAN+U search for the lowest filling of the orbitals, 2 runs (spin-polarised, light settings): 4.4 min (56 atoms, 6 k-points) and 5.7 min (28 atoms, 12 k-points) on 4 vCPUs (AMD EPYC).", "r²SCAN+U relaxation, 2 runs (spin-polarised, 8 steps): 29 s (28 atoms, 40 k-points) and 1.9 min (56 atoms, 24 k-points) on 16 vCPUs (AMD EPYC).", "r²SCAN+U single point (28 atoms, 40 k-points, spin-polarised, light settings): 29 s on 16 vCPUs (AMD EPYC).", "r²SCAN+U single point with band energies, 2 runs (56 atoms, 72 k-points, spin-polarised): 54 s (bands at 43 k-points) and 88 s (bands at 69 k-points) on 16 vCPUs (AMD EPYC).", "Together these used 5.1 vCPU-hours."]}}